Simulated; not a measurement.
{"formula": "CaMgP2O7", "space_group": "P-1", "property": "Seebeck coefficient against doping and temperature", "of": {"carriers": "holes"}, "method": {"name": "Boltzmann equation at a constant relaxation time, on r²SCAN's bands with spin–orbit coupling", "program": "The DFT code and BoltzTraP2 26.3.1", "known_error": "In our only tests with gaps over 1 eV in r²SCAN, on three oxides and TiCoSb, whose gaps reach 2.2 eV, it fell short of all 14 measured coefficients, typically by a third."}, "notes": ["BoltzTraP2 interpolated the bands from 183 k-points that symmetry leaves distinct, and misses further points near the edges by about 1 meV.", "Each mass is that of one parabolic band with as many holes and the same conductivity or Seebeck coefficient.", "The values without an axis are for grains of all orientations side by side. In so low a symmetry the axes are the conductivity's principal ones, which are found anew at each doping and temperature.", "While one sign of carrier conducts, the coefficient depends on how the relaxation time changes with energy, and not on its length. The second set of values has scattering in proportion to the density of states, which in doped crystals missed measurements by more, nearly always falling short, and sometimes had the wrong sign.", "The highest power factor is sought among the dopings of 10¹⁷ to 10²¹ per cm³ that give the coefficient the carriers' own sign, and leave the Fermi level within 0.5 eV of the gap.", "Doping only moves the Fermi level in the static crystal's bands, which is crude at 10²¹ per cm³. Phonon drag and polarons are left out, and whether the crystal can be so doped or so heated isn't calculated.", "The remaining notes are on the crystal's structure and ground state.", "The gap in r²SCAN is typically 20 to 30% too narrow, by our tests."], "caution": "Some of these results are doubtful; see the notes after them.", "values": {"net_doping_per_cm3": [1e+18, 1e+19, 1e+20, 1e+21], "seebeck_coefficient_microvolt_per_K": {"300 K": [755, 556, 358, 156], "600 K": [776, 578, 379, 173], "900 K": [791, 593, 394, 190]}, "seebeck_coefficient_with_scattering_by_density_of_states_microvolt_per_K": {"300 K": [729, 531, 334, 145], "600 K": [779, 580, 382, 181], "900 K": [800, 602, 403, 202]}, "seebeck_coefficient_by_axis_microvolt_per_K": {"best conducting": {"300 K": [753, 554, 356, 152], "600 K": [774, 575, 376, 170], "900 K": [790, 591, 392, 189]}, "second": {"300 K": [762, 564, 366, 166], "600 K": [783, 585, 386, 180], "900 K": [795, 596, 398, 193]}, "third": {"300 K": [755, 557, 359, 161], "600 K": [779, 580, 381, 176], "900 K": [791, 592, 393, 189]}}, "conductivity_over_relaxation_time_1e18_per_ohm_m_s": {"300 K": [0.0029, 0.029, 0.29, 2.6], "600 K": [0.0018, 0.018, 0.18, 1.6], "900 K": [0.0013, 0.013, 0.13, 1.1]}, "conductivity_over_relaxation_time_by_axis_1e18_per_ohm_m_s": {"best conducting": {"300 K": [0.0062, 0.062, 0.61, 5.4], "600 K": [0.0037, 0.037, 0.36, 3.2], "900 K": [0.0026, 0.026, 0.26, 2.3]}, "second": {"300 K": [0.0017, 0.017, 0.17, 1.5], "600 K": [0.0011, 0.011, 0.11, 0.99], "900 K": [0.00081, 0.0081, 0.08, 0.73]}, "third": {"300 K": [0.00091, 0.0091, 0.09, 0.79], "600 K": [0.00057, 0.0056, 0.056, 0.5], "900 K": [0.00041, 0.0041, 0.041, 0.37]}}, "fermi_level_below_the_valence_band_top_eV": {"300 K": [-0.18, -0.12, -0.06, 0.01], "600 K": [-0.4, -0.28, -0.16, -0.04], "900 K": [-0.63, -0.45, -0.27, -0.08]}, "conductivity_mass_in_electron_masses": {"300 K": [9.6, 9.6, 9.7, 11], "600 K": [16, 16, 16, 18], "900 K": [22, 22, 22, 25]}, "seebeck_mass_in_electron_masses": {"300 K": [7.6, 7.6, 7.5, 6.5], "600 K": [4.5, 4.5, 4.4, 3.8], "900 K": [3.3, 3.3, 3.3, 2.9]}, "highest_power_factor_over_relaxation_time_1e10_W_per_m_K2_s": {"300 K": 6.6, "600 K": 4.9, "900 K": 4.2}, "doping_at_that_power_factor_per_cm3": {"300 K": 6e+20, "600 K": 7e+20, "900 K": 9e+20}, "seebeck_coefficient_at_that_power_factor_microvolt_per_K": {"300 K": 197, "600 K": 202, "900 K": 204}, "gap_of_these_bands_eV": 6.1}, "structure": {"cell": {"a": 6.437, "b": 6.531, "c": 6.622, "alpha": 66.14, "beta": 87.03, "gamma": 82.52}, "sites": [["Ca", "2i", 0.14, 0.2313, 0.3203], ["Mg", "2i", 0.3512, 0.4017, 0.7251], ["P", "2i", 0.142, 0.7307, 0.2493], ["P", "2i", 0.3709, 0.8615, 0.8276], ["O", "2i", 0.029, 0.3949, 0.7828], ["O", "2i", 0.066, 0.8838, 0.3631], ["O", "2i", 0.2195, 0.8947, 0.0169], ["O", "2i", 0.2716, 0.7066, 0.7534], ["O", "2i", 0.3283, 0.5542, 0.3646], ["O", "2i", 0.3743, 0.1023, 0.6575], ["O", "2i", 0.4158, 0.244, 0.063]], "relaxed_in": "r²SCAN", "starting_structure": "a guess, made by putting other elements into another crystal's structure, and relaxing or resizing it with learned potentials"}, "ground_state": {"method": "r²SCAN", "program": "dft", "energy_above_hull_meV_per_atom": 0, "magnetic_order": "none"}, "notes_on_the_results": {"notes": ["The holes are so heavy that they may hop rather than move in bands, which the calculation assumes.", "The bands have a gap of 6.10 eV, against a gap of 6.10 eV without spin–orbit coupling.", "Within 0.3 eV of their top, the valence bands have maxima at Γ (one valley), at the zone-boundary point k = (0.5, 0.5, 0) (one valley) and at a point near k = (−0.27, 0.4, 0.18) (2 valleys, 0.29 eV lower). Here k is in the reciprocal axes of the conventional cell. Valleys with a barrier of under 15 meV between them count as one."]}, "run_times": {"this_property": ["r²SCAN+SOC single point with band energies, 3 runs (22 atoms, 48 k-points): from 25 s (bands at 20 k-points) to 50 s (bands at 92 k-points) on 16 vCPUs (AMD EPYC), summing to 2.1 min.", "BoltzTraP2, band interpolation and Boltzmann transport (22 atoms, 10 bands, 183 irreducible k-points): 8 s on 4 vCPUs (Intel Xeon).", "BoltzTraP2, band interpolation and search for valleys (22 atoms, 10 bands, 183 irreducible k-points): 4 s on 4 vCPUs (Intel Xeon).", "Together these used 34 vCPU-minutes."]}}